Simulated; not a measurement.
{"formula": "Ba6P2BrCl3", "space_group": "C2/m", "property": "band gap", "method": {"name": "HSE06, without phonons or spin–orbit coupling", "program": "dft", "known_error": "In our tests HSE06 closed several narrow gaps, of up to 0.3 eV, and an optical one of 0.75 eV. A zero can also be false where the real crystal has a lower symmetry."}, "notes": ["The calculation keeps the crystal's symmetry, so it could miss a gap that needs orbitals or charges to order, or atoms to pair."], "values": {"band_gap_eV": 0.0}, "structure": {"cell": {"a": 19.783, "b": 4.61, "c": 9.076, "beta": 102.13}, "sites": [["Ba", "4i", 0.17, 0, 0.0996], ["Ba", "4i", 0.171, 0, 0.5713], ["Ba", "4i", 0.4947, 0, 0.7386], ["P", "4i", 0.3363, 0, 0.6733], ["Br", "2a", 0, 0, 0], ["Cl", "2c", 0, 0, 0.5], ["Cl", "4i", 0.3353, 0, 0.1659]], "relaxed_in": "r²SCAN+rVV10", "starting_structure": "a calculated one from the Alexandria database"}, "ground_state": {"method": "r²SCAN+rVV10", "program": "dft", "energy_above_hull_meV_per_atom": 20, "band_gap_eV": 0.0, "magnetic_order": "none"}, "run_times": {"this_property": ["HSE06 single point with band energies (12 atoms, 36 k-points, bands at 11 k-points): 31 s on 16 vCPUs (Intel Xeon)."]}}